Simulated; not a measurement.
{"material": "amorphous Tb₂Ti₂O₇ on GaN", "family": "amorphous insulators on GaN and silicon carbide", "design": {"channel": "GaN", "host": "Tb", "guest": "Ti", "share": 0.5, "nitrogen": 0}, "what": "one periodic stack of amorphous Tb₂Ti₂O₇ and GaN(0001), with two interfaces", "formula": "Ga120Tb20Ti20H18N120O79", "method": "Quenched from the melt with the learned potential PET-MAD, and partly relaxed in r²SCAN (our DFT code) with the channel's inner planes held. The barriers use this stack's line-up, HSE06 edges for the channel, and dielectric-dependent PBE0 edges for the vibrating glass. The channel is two mirrored halves, whose backs are capped with hydrogen and face each other across a gap.", "check_against_measurements": {"summary": "Barriers for holes were compared with 18 photoemission values from three groups, mostly of simple oxides on GaN. A change of insulator within one group's values was 0.63 eV off, against 1.03 eV for predicting no change, but among the metal oxides alone it was hardly better than predicting no change. Barriers for electrons failed the same check (1.6 eV off, no better than no change), and oxynitrides, the interface's own dipole and the other properties are unchecked.", "properties": {"barrier for holes": {"bar": "missed, with an error in a change of 0.63 eV, where 0.5 was allowed and predicting no change gives 1.03", "least_change_taken_as_resolved": "0.65 eV"}}, "failed": {"barrier for electrons": "an error in a change of 1.63 eV, against a bar of 0.50 and 1.60 for predicting no change"}}, "known_limit": "Against 12 measured cases on GaN and SiC, ten of this method's conduction edges were within about 0.8 eV, as often high as low. MgO's was about 3 eV too low, and that of an oxide of Al and Ti 1.5 eV too high. So a change in the barrier for electrons between insulators was no better than predicting none. Where our DFT code holds a lanthanide's 4f shell in the core, it uses pslibrary's PAW files with an added f projector. That projector was set by agreement with VASP, so a repeat in VASP isn't wholly independent.", "caveats": ["The learned potential treated Tb as Y. DFT has Tb with its 4f shell in the core, so the edges leave out any 4f levels.", "By our own rule, a cell is partly crystallised if its cations' strongest Bragg peak is over half a perfect crystal's. Glassy ones have 0.15 to 0.4 of it, and some lie between.", "The hybrid's gaps of these glasses can miss those of real films by about 2 eV either way. Silica's is 9.9 eV against a measured 8.9 (Afanas'ev and Stesmans, 2000), and MgO's barriers on GaN are 2.3 eV for holes and 0.1 for electrons, against a measured 1.2 and 2.8 (Supardan and colleagues, 2019)."], "against_photoemission": "This very pair wasn't compared. In the check's TiO₂ on GaN, the insulator's conduction edge over the channel's valence edge is 0.53 eV above one group's measured value, and the barrier for holes is 0.34 eV above one group's measured value. This design may miss by another amount.", "quench_ps": 13.8, "partly_crystallised": false, "strongest_bragg_peak_of_the_cations": 0.233, "barriers_ev": {"electrons": 0.663, "holes": 1.41}, "r2scan_gap_at_one_k_point_ev": 2.157, "largest_force_left_ev_angstrom": 0.171, "structure_from_learned_potential": {"lattice_angstrom": [[9.567, 5.524, 0.0], [-9.567, 5.524, 0.0], [0.0, 0.0, 45.636]], "sites_fractional": [["Ga", 0.0052, 0.5007, 0.6141], ["Ga", 0.1698, 0.8305, 0.615], ["Ga", 0.0072, 0.004, 0.6152], ["Ga", 0.1756, 0.334, 0.6147], ["Ga", 0.3388, 0.6672, 0.6141], ["Ga", 0.338, 0.1647, 0.6108], ["Ga", 0.5081, 0.5011, 0.6151], ["Ga", 0.6725, 0.8359, 0.617], ["Ga", 0.5036, 0.997, 0.6139], ["Ga", 0.6702, 0.3332, 0.614], ["Ga", 0.8382, 0.6696, 0.6166], ["Ga", 0.842, 0.1706, 0.6173], ["N", 0.1707, 0.6654, 0.6002], ["N", 0.3352, 0.9939, 0.5995], ["N", 0.1718, 0.1683, 0.5998], ["N", 0.34, 0.5002, 0.6008], ["N", 0.5063, 0.8331, 0.6006], ["N", 0.5059, 0.3346, 0.5998], ["N", 0.6736, 0.6691, 0.6014], ["N", 0.8401, 0.0056, 0.6017], ["N", 0.6734, 0.1666, 0.6016], ["N", 0.8366, 0.5018, 0.6014], ["N", 0.0041, 0.8342, 0.6015], ["N", 0.0071, 0.3347, 0.6015], ["Ga", 0.1673, 0.6667, 0.5578], ["Ga", 0.3332, 0.998, 0.5573], ["Ga", 0.1664, 0.1667, 0.5575], ["Ga", 0.3342, 0.4999, 0.5581], ["Ga", 0.5014, 0.8332, 0.5581], ["Ga", 0.5013, 0.3345, 0.5574], ["Ga", 0.668, 0.6675, 0.5586], ["Ga", 0.8339, 0.0009, 0.5589], ["Ga", 0.6681, 0.1666, 0.5584], ["Ga", 0.8337, 0.5009, 0.5583], ["Ga", 0.0003, 0.8333, 0.5585], ["Ga", 0.0005, 0.333, 0.5584], ["N", 0.0, 0.5, 0.5439], ["N", 0.1667, 0.8333, 0.5439], ["N", 0.0, 0.0, 0.5439], ["N", 0.1667, 0.3333, 0.5439], ["N", 0.3333, 0.6667, 0.5439], ["N", 0.3333, 0.1667, 0.5439], ["N", 0.5, 0.5, 0.5439], ["N", 0.6667, 0.8333, 0.5439], ["N", 0.5, 0.0, 0.5439], ["N", 0.6667, 0.3333, 0.5439], ["N", 0.8333, 0.6667, 0.5439], ["N", 0.8333, 0.1667, 0.5439], ["Ga", 0.0, 0.5, 0.501], ["Ga", 0.1667, 0.8333, 0.501], ["Ga", 0.0, 0.0, 0.501], ["Ga", 0.1667, 0.3333, 0.501], ["Ga", 0.3333, 0.6667, 0.501], ["Ga", 0.3333, 0.1667, 0.501], ["Ga", 0.5, 0.5, 0.501], ["Ga", 0.6667, 0.8333, 0.501], ["Ga", 0.5, 0.0, 0.501], ["Ga", 0.6667, 0.3333, 0.501], ["Ga", 0.8333, 0.6667, 0.501], ["Ga", 0.8333, 0.1667, 0.501], ["N", 0.1667, 0.6667, 0.487], ["N", 0.3333, 1.0, 0.487], ["N", 0.1667, 0.1667, 0.487], ["N", 0.3333, 0.5, 0.487], ["N", 0.5, 0.8333, 0.487], ["N", 0.5, 0.3333, 0.487], ["N", 0.6667, 0.6667, 0.487], ["N", 0.8333, 1.0, 0.487], ["N", 0.6667, 0.1667, 0.487], ["N", 0.8333, 0.5, 0.487], ["N", 0.0, 0.8333, 0.487], ["N", 1.0, 0.3333, 0.487], ["Ga", 0.1667, 0.6667, 0.4441], ["Ga", 0.3333, 1.0, 0.4441], ["Ga", 0.1667, 0.1667, 0.4441], ["Ga", 0.3333, 0.5, 0.4441], ["Ga", 0.5, 0.8333, 0.4441], ["Ga", 0.5, 0.3333, 0.4441], ["Ga", 0.6667, 0.6667, 0.4441], ["Ga", 0.8333, 1.0, 0.4441], ["Ga", 0.6667, 0.1667, 0.4441], ["Ga", 0.8333, 0.5, 0.4441], ["Ga", 0.0, 0.8333, 0.4441], ["Ga", 1.0, 0.3333, 0.4441], ["N", 0.0, 0.5, 0.4301], ["N", 0.1667, 0.8333, 0.4301], ["N", 0.0, 0.0, 0.4301], ["N", 0.1667, 0.3333, 0.4301], ["N", 0.3333, 0.6667, 0.4301], ["N", 0.3333, 0.1667, 0.4301], ["N", 0.5, 0.5, 0.4301], ["N", 0.6667, 0.8333, 0.4301], ["N", 0.5, 0.0, 0.4301], ["N", 0.6667, 0.3333, 0.4301], ["N", 0.8333, 0.6667, 0.4301], ["N", 0.8333, 0.1667, 0.4301], ["Ga", 0.0, 0.5, 0.3872], ["Ga", 0.1667, 0.8333, 0.3872], ["Ga", 0.0, 0.0, 0.3872], ["Ga", 0.1667, 0.3333, 0.3872], ["Ga", 0.3333, 0.6667, 0.3872], ["Ga", 0.3333, 0.1667, 0.3872], ["Ga", 0.5, 0.5, 0.3872], ["Ga", 0.6667, 0.8333, 0.3872], ["Ga", 0.5, 0.0, 0.3872], ["Ga", 0.6667, 0.3333, 0.3872], ["Ga", 0.8333, 0.6667, 0.3872], ["Ga", 0.8333, 0.1667, 0.3872], ["N", 0.1667, 0.6667, 0.3731], ["N", 0.3333, 1.0, 0.3731], ["N", 0.1667, 0.1667, 0.3731], ["N", 0.3333, 0.5, 0.3731], ["N", 0.5, 0.8333, 0.3731], ["N", 0.5, 0.3333, 0.3731], ["N", 0.6667, 0.6667, 0.3731], ["N", 0.8333, 1.0, 0.3731], ["N", 0.6667, 0.1667, 0.3731], ["N", 0.8333, 0.5, 0.3731], ["N", 0.0, 0.8333, 0.3731], ["N", 1.0, 0.3333, 0.3731], ["H", 0.3333, 1.0, 0.3508], ["H", 0.1667, 0.1667, 0.3508], ["H", 0.3333, 0.5, 0.3508], ["H", 0.5, 0.8333, 0.3508], ["H", 0.6667, 0.6667, 0.3508], ["H", 0.6667, 0.1667, 0.3508], ["H", 0.8333, 0.5, 0.3508], ["H", 0.0, 0.8333, 0.3508], ["H", 1.0, 0.3333, 0.3508], ["Ga", 1.0, 0.5014, 0.9963], ["Ga", 0.1674, 0.8352, 0.9977], ["Ga", 0.9979, 0.0031, 0.0023], ["Ga", 0.1715, 0.3357, 0.9989], ["Ga", 0.3332, 0.6648, 0.9994], ["Ga", 0.3271, 0.158, 0.0021], ["Ga", 0.5001, 0.5021, 0.0007], ["Ga", 0.666, 0.8338, 0.0015], ["Ga", 0.4964, 0.9957, 0.9982], ["Ga", 0.6606, 0.3285, 0.9983], ["Ga", 0.8312, 0.6649, 0.0019], ["Ga", 0.8279, 0.1706, 0.0012], ["N", 0.165, 0.6677, 0.0122], ["N", 0.3308, 0.9944, 0.0144], ["N", 0.1643, 0.1668, 0.015], ["N", 0.3328, 0.5003, 0.0146], ["N", 0.4985, 0.8313, 0.0139], ["N", 0.4954, 0.3302, 0.0134], ["N", 0.6667, 0.6667, 0.0153], ["N", 0.8318, 0.0032, 0.0144], ["N", 0.6593, 0.1648, 0.0145], ["N", 0.8311, 0.4962, 0.0127], ["N", 0.0005, 0.8348, 0.0134], ["N", 0.003, 0.3376, 0.0127], ["Ga", 0.1662, 0.6667, 0.0557], ["Ga", 0.3333, 0.9984, 0.0568], ["Ga", 0.1666, 0.1675, 0.0574], ["Ga", 0.3331, 0.5001, 0.0569], ["Ga", 0.4994, 0.8333, 0.0566], ["Ga", 0.5001, 0.3331, 0.0565], ["Ga", 0.6664, 0.6665, 0.0575], ["Ga", 0.8329, 0.0006, 0.0573], ["Ga", 0.6649, 0.1662, 0.0567], ["Ga", 0.8334, 0.4984, 0.0561], ["Ga", 0.0012, 0.8336, 0.0568], ["Ga", 0.0012, 0.3349, 0.0559], ["N", 0.0, 0.5, 0.0709], ["N", 0.1667, 0.8333, 0.0709], ["N", 0.0, 0.0, 0.0709], ["N", 0.1667, 0.3333, 0.0709], ["N", 0.3333, 0.6667, 0.0709], ["N", 0.3333, 0.1667, 0.0709], ["N", 0.5, 0.5, 0.0709], ["N", 0.6667, 0.8333, 0.0709], ["N", 0.5, 0.0, 0.0709], ["N", 0.6667, 0.3333, 0.0709], ["N", 0.8333, 0.6667, 0.0709], ["N", 0.8333, 0.1667, 0.0709], ["Ga", 0.0, 0.5, 0.1138], ["Ga", 0.1667, 0.8333, 0.1138], ["Ga", 0.0, 0.0, 0.1138], ["Ga", 0.1667, 0.3333, 0.1138], ["Ga", 0.3333, 0.6667, 0.1138], ["Ga", 0.3333, 0.1667, 0.1138], ["Ga", 0.5, 0.5, 0.1138], ["Ga", 0.6667, 0.8333, 0.1138], ["Ga", 0.5, 0.0, 0.1138], ["Ga", 0.6667, 0.3333, 0.1138], ["Ga", 0.8333, 0.6667, 0.1138], ["Ga", 0.8333, 0.1667, 0.1138], ["N", 0.1667, 0.6667, 0.1278], ["N", 0.3333, 1.0, 0.1278], ["N", 0.1667, 0.1667, 0.1278], ["N", 0.3333, 0.5, 0.1278], ["N", 0.5, 0.8333, 0.1278], ["N", 0.5, 0.3333, 0.1278], ["N", 0.6667, 0.6667, 0.1278], ["N", 0.8333, 1.0, 0.1278], ["N", 0.6667, 0.1667, 0.1278], ["N", 0.8333, 0.5, 0.1278], ["N", 0.0, 0.8333, 0.1278], ["N", 1.0, 0.3333, 0.1278], ["Ga", 0.1667, 0.6667, 0.1707], ["Ga", 0.3333, 1.0, 0.1707], ["Ga", 0.1667, 0.1667, 0.1707], ["Ga", 0.3333, 0.5, 0.1707], ["Ga", 0.5, 0.8333, 0.1707], ["Ga", 0.5, 0.3333, 0.1707], ["Ga", 0.6667, 0.6667, 0.1707], ["Ga", 0.8333, 1.0, 0.1707], ["Ga", 0.6667, 0.1667, 0.1707], ["Ga", 0.8333, 0.5, 0.1707], ["Ga", 0.0, 0.8333, 0.1707], ["Ga", 1.0, 0.3333, 0.1707], ["N", 0.0, 0.5, 0.1848], ["N", 0.1667, 0.8333, 0.1848], ["N", 0.0, 0.0, 0.1848], ["N", 0.1667, 0.3333, 0.1848], ["N", 0.3333, 0.6667, 0.1848], ["N", 0.3333, 0.1667, 0.1848], ["N", 0.5, 0.5, 0.1848], ["N", 0.6667, 0.8333, 0.1848], ["N", 0.5, 0.0, 0.1848], ["N", 0.6667, 0.3333, 0.1848], ["N", 0.8333, 0.6667, 0.1848], ["N", 0.8333, 0.1667, 0.1848], ["Ga", 0.0, 0.5, 0.2276], ["Ga", 0.1667, 0.8333, 0.2276], ["Ga", 0.0, 0.0, 0.2276], ["Ga", 0.1667, 0.3333, 0.2276], ["Ga", 0.3333, 0.6667, 0.2276], ["Ga", 0.3333, 0.1667, 0.2276], ["Ga", 0.5, 0.5, 0.2276], ["Ga", 0.6667, 0.8333, 0.2276], ["Ga", 0.5, 0.0, 0.2276], ["Ga", 0.6667, 0.3333, 0.2276], ["Ga", 0.8333, 0.6667, 0.2276], ["Ga", 0.8333, 0.1667, 0.2276], ["N", 0.1667, 0.6667, 0.2417], ["N", 0.3333, 1.0, 0.2417], ["N", 0.1667, 0.1667, 0.2417], ["N", 0.3333, 0.5, 0.2417], ["N", 0.5, 0.8333, 0.2417], ["N", 0.5, 0.3333, 0.2417], ["N", 0.6667, 0.6667, 0.2417], ["N", 0.8333, 1.0, 0.2417], ["N", 0.6667, 0.1667, 0.2417], ["N", 0.8333, 0.5, 0.2417], ["N", 0.0, 0.8333, 0.2417], ["N", 1.0, 0.3333, 0.2417], ["H", 0.3333, 1.0, 0.264], ["H", 0.1667, 0.1667, 0.264], ["H", 0.3333, 0.5, 0.264], ["H", 0.5, 0.8333, 0.264], ["H", 0.6667, 0.6667, 0.264], ["H", 0.6667, 0.1667, 0.264], ["H", 0.8333, 0.5, 0.264], ["H", 0.0, 0.8333, 0.264], ["H", 1.0, 0.3333, 0.264], ["O", 0.4562, 0.4772, 0.9008], ["O", 0.6653, 0.6054, 0.841], ["O", 0.9305, 0.0152, 0.8698], ["Ti", 0.3974, 0.2114, 0.8202], ["Tb", 0.8113, 0.4948, 0.9318], ["Ti", 0.5471, 0.4071, 0.8791], ["O", 0.78, 0.5322, 0.7976], ["O", 0.4503, 0.7281, 0.7136], ["Ti", 0.6289, 0.7893, 0.727], ["O", 0.9894, 0.5005, 0.6549], ["O", 0.3413, 0.9295, 0.7536], ["O", 0.7756, 0.0451, 0.914], ["Tb", 0.4781, 0.1742, 0.7408], ["Tb", 0.8377, 0.7841, 0.8712], ["O", 0.9858, 0.8534, 0.9144], ["O", 0.1488, 0.3698, 0.8349], ["O", 0.6612, 0.3149, 0.6553], ["Ti", 0.1719, 0.9098, 0.7413], ["O", 0.0727, 0.1777, 0.7095], ["O", 0.5098, 0.2678, 0.903], ["O", 0.1428, 0.6328, 0.8134], ["O", 0.0051, 0.5288, 0.9553], ["O", 0.2816, 0.8131, 0.8529], ["O", 0.2418, 0.6318, 0.7567], ["Tb", 0.8927, 0.1525, 0.7503], ["O", 0.9169, 0.4559, 0.8422], ["O", 0.3974, 0.7532, 0.9011], ["Tb", 0.9855, 0.2058, 0.9362], ["Tb", 0.8617, 0.8707, 0.6828], ["Tb", 0.2347, 0.2741, 0.7587], ["O", 0.5188, 0.5008, 0.6551], ["O", 0.0537, 0.8798, 0.7087], ["O", 0.8768, 0.2172, 0.6588], ["Ti", 0.8274, 0.816, 0.9416], ["O", 0.8193, 0.1916, 0.9619], ["O", 0.1839, 0.3195, 0.9588], ["Tb", 0.1376, 0.1903, 0.8668], ["Ti", 0.8011, 0.3127, 0.684], ["Tb", 0.2053, 0.098, 0.6874], ["O", 0.4186, 0.0642, 0.8166], ["O", 0.6502, 0.3273, 0.9573], ["O", 0.9874, 0.0005, 0.959], ["Ti", 0.4539, 0.8291, 0.8654], ["Ti", 0.7664, 0.5137, 0.8367], ["Tb", 0.635, 0.136, 0.9308], ["O", 0.19, 0.3308, 0.6562], ["O", 0.8425, 0.1928, 0.7934], ["O", 0.8452, 0.4883, 0.6982], ["O", 0.1637, 0.8454, 0.9553], ["O", 0.9192, 0.3039, 0.7128], ["O", 0.5733, 0.7335, 0.7656], ["O", 0.5329, 0.9008, 0.8129], ["O", 0.1561, 0.7913, 0.6555], ["Ti", 0.0027, 0.6463, 0.6763], ["Ti", 0.4892, 0.1465, 0.6735], ["O", 0.357, 0.4919, 0.7908], ["O", 0.8299, 0.6723, 0.9606], ["Ti", 0.3342, 0.4734, 0.831], ["O", 0.6584, 0.8456, 0.8613], ["O", 0.4029, 0.2637, 0.7837], ["O", 0.7137, 0.7347, 0.9114], ["O", 0.4465, 0.2742, 0.6984], ["Ti", 0.0345, 0.9713, 0.8007], ["Ti", 0.0918, 0.6592, 0.8503], ["O", 0.0305, 0.0868, 0.7736], ["Tb", 0.504, 0.6676, 0.931], ["Ti", 0.7677, 0.0294, 0.8755], ["Ti", 0.9447, 0.3688, 0.8784], ["Tb", 0.3736, 0.5289, 0.6818], ["O", 0.648, 0.2398, 0.775], ["O", 0.1888, 0.1337, 0.9105], ["O", 0.4904, 0.9874, 0.9587], ["O", 0.4151, 0.649, 0.8426], ["O", 0.4994, 0.5077, 0.9607], ["Ti", 0.7499, 0.4223, 0.7657], ["Ti", 0.3853, 0.5967, 0.7561], ["O", 0.1634, 0.4626, 0.7006], ["O", 0.0978, 0.8685, 0.779], ["O", 0.3521, 0.1471, 0.65], ["O", 0.7423, 0.5175, 0.8846], ["Tb", 0.0154, 0.4054, 0.8019], ["O", 0.5749, 0.017, 0.8721], ["O", 0.3451, 0.6687, 0.6541], ["O", 0.1847, 0.0957, 0.8256], ["O", 0.9599, 0.7091, 0.8466], ["O", 0.8326, 0.1994, 0.8554], ["O", 0.6357, 0.4233, 0.7393], ["O", 0.0313, 0.0183, 0.655], ["O", 0.3554, 0.0123, 0.6994], ["Tb", 0.3787, 0.3138, 0.9372], ["O", 0.0602, 0.3084, 0.893], ["O", 0.2867, 0.1194, 0.9623], ["O", 0.2448, 0.0991, 0.7386], ["O", 0.86, 0.6777, 0.6587], ["O", 0.7747, 0.9598, 0.7221], ["Tb", 0.3382, 0.8156, 0.6851], ["O", 0.0735, 0.5739, 0.8877], ["Ti", 0.0483, 0.2871, 0.684], ["Tb", 0.6526, 0.1361, 0.8208], ["Tb", 0.6313, 0.766, 0.8152], ["O", 0.9384, 0.4773, 0.7584], ["O", 0.4936, 0.9964, 0.6545], ["Tb", 0.197, 0.6881, 0.9313], ["O", 0.3313, 0.6555, 0.959], ["O", 0.6415, 0.1931, 0.7037], ["O", 0.3744, 0.4668, 0.7317], ["O", 0.8294, 0.3277, 0.9082], ["O", 0.8621, 0.8743, 0.8149], ["O", 0.6818, 0.6835, 0.7084], ["O", 0.092, 0.3595, 0.759], ["Tb", 0.317, 0.8449, 0.7997], ["Tb", 0.6429, 0.4783, 0.6911], ["O", 0.1223, 0.6748, 0.71], ["Ti", 0.1335, 0.9905, 0.9382], ["Ti", 0.084, 0.5082, 0.7333], ["O", 0.7009, 0.8491, 0.6556], ["O", 0.6008, 0.3264, 0.8385], ["O", 0.6831, 0.8243, 0.9613], ["O", 0.3769, 0.3424, 0.8488]]}, "structure_after_r2scan": {"lattice_angstrom": [[9.567, 5.524, 0.0], [-9.567, 5.524, 0.0], [0.0, 0.0, 45.636]], "sites_fractional": [["Ga", 0.0004, 0.5015, 0.6162], ["Ga", 0.1655, 0.8302, 0.6151], ["Ga", 0.0028, 0.0024, 0.614], ["Ga", 0.1713, 0.3345, 0.6143], ["Ga", 0.335, 0.6652, 0.6139], ["Ga", 0.338, 0.167, 0.6114], ["Ga", 0.5052, 0.5002, 0.6163], ["Ga", 0.6683, 0.8353, 0.6161], ["Ga", 0.5024, 0.9966, 0.6123], ["Ga", 0.6688, 0.3353, 0.6123], ["Ga", 0.8352, 0.6713, 0.6151], ["Ga", 0.8384, 0.1709, 0.6161], ["N", 0.1664, 0.6647, 0.601], ["N", 0.333, 0.9952, 0.6001], ["N", 0.1709, 0.1687, 0.6002], ["N", 0.3381, 0.4995, 0.6009], ["N", 0.5015, 0.8312, 0.6], ["N", 0.5035, 0.3357, 0.5995], ["N", 0.6687, 0.668, 0.6013], ["N", 0.8362, 0.0049, 0.6011], ["N", 0.6706, 0.1669, 0.6007], ["N", 0.8359, 0.504, 0.601], ["N", 0.0026, 0.8348, 0.6006], ["N", 0.0043, 0.3374, 0.6014], ["Ga", 0.1663, 0.6662, 0.5582], ["Ga", 0.3326, 0.9984, 0.5575], ["Ga", 0.1667, 0.167, 0.5576], ["Ga", 0.3344, 0.4998, 0.5582], ["Ga", 0.5006, 0.8326, 0.5577], ["Ga", 0.5007, 0.3348, 0.5573], ["Ga", 0.6668, 0.6669, 0.5585], ["Ga", 0.8332, 0.0007, 0.5584], ["Ga", 0.6679, 0.1666, 0.5578], ["Ga", 0.8344, 0.5015, 0.5581], ["Ga", 0.0003, 0.8334, 0.558], ["Ga", 0.0005, 0.3341, 0.5584], ["N", 0.0, 0.5, 0.5439], ["N", 0.1667, 0.8333, 0.5439], ["N", 0.0, 0.0, 0.5439], ["N", 0.1667, 0.3333, 0.5439], ["N", 0.3333, 0.6667, 0.5439], ["N", 0.3333, 0.1667, 0.5439], ["N", 0.5, 0.5, 0.5439], ["N", 0.6667, 0.8333, 0.5439], ["N", 0.5, 0.0, 0.5439], ["N", 0.6667, 0.3333, 0.5439], ["N", 0.8333, 0.6667, 0.5439], ["N", 0.8333, 0.1667, 0.5439], ["Ga", 0.0, 0.5, 0.501], ["Ga", 0.1667, 0.8333, 0.501], ["Ga", 0.0, 0.0, 0.501], ["Ga", 0.1667, 0.3333, 0.501], ["Ga", 0.3333, 0.6667, 0.501], ["Ga", 0.3333, 0.1667, 0.501], ["Ga", 0.5, 0.5, 0.501], ["Ga", 0.6667, 0.8333, 0.501], ["Ga", 0.5, 0.0, 0.501], ["Ga", 0.6667, 0.3333, 0.501], ["Ga", 0.8333, 0.6667, 0.501], ["Ga", 0.8333, 0.1667, 0.501], ["N", 0.1667, 0.6667, 0.487], ["N", 0.3333, 1.0, 0.487], ["N", 0.1667, 0.1667, 0.487], ["N", 0.3333, 0.5, 0.487], ["N", 0.5, 0.8333, 0.487], ["N", 0.5, 0.3333, 0.487], ["N", 0.6667, 0.6667, 0.487], ["N", 0.8333, 1.0, 0.487], ["N", 0.6667, 0.1667, 0.487], ["N", 0.8333, 0.5, 0.487], ["N", 0.0, 0.8333, 0.487], ["N", 1.0, 0.3333, 0.487], ["Ga", 0.1667, 0.6667, 0.4441], ["Ga", 0.3333, 1.0, 0.4441], ["Ga", 0.1667, 0.1667, 0.4441], ["Ga", 0.3333, 0.5, 0.4441], ["Ga", 0.5, 0.8333, 0.4441], ["Ga", 0.5, 0.3333, 0.4441], ["Ga", 0.6667, 0.6667, 0.4441], ["Ga", 0.8333, 1.0, 0.4441], ["Ga", 0.6667, 0.1667, 0.4441], ["Ga", 0.8333, 0.5, 0.4441], ["Ga", 0.0, 0.8333, 0.4441], ["Ga", 1.0, 0.3333, 0.4441], ["N", 0.0, 0.5, 0.4301], ["N", 0.1667, 0.8333, 0.4301], ["N", 0.0, 0.0, 0.4301], ["N", 0.1667, 0.3333, 0.4301], ["N", 0.3333, 0.6667, 0.4301], ["N", 0.3333, 0.1667, 0.4301], ["N", 0.5, 0.5, 0.4301], ["N", 0.6667, 0.8333, 0.4301], ["N", 0.5, 0.0, 0.4301], ["N", 0.6667, 0.3333, 0.4301], ["N", 0.8333, 0.6667, 0.4301], ["N", 0.8333, 0.1667, 0.4301], ["Ga", 0.0, 0.5, 0.3872], ["Ga", 0.1667, 0.8333, 0.3872], ["Ga", 0.0, 0.0, 0.3872], ["Ga", 0.1667, 0.3333, 0.3872], ["Ga", 0.3333, 0.6667, 0.3872], ["Ga", 0.3333, 0.1667, 0.3872], ["Ga", 0.5, 0.5, 0.3872], ["Ga", 0.6667, 0.8333, 0.3872], ["Ga", 0.5, 0.0, 0.3872], ["Ga", 0.6667, 0.3333, 0.3872], ["Ga", 0.8333, 0.6667, 0.3872], ["Ga", 0.8333, 0.1667, 0.3872], ["N", 0.1667, 0.6667, 0.3731], ["N", 0.3333, 1.0, 0.3731], ["N", 0.1667, 0.1667, 0.3731], ["N", 0.3333, 0.5, 0.3731], ["N", 0.5, 0.8333, 0.3731], ["N", 0.5, 0.3333, 0.3731], ["N", 0.6667, 0.6667, 0.3731], ["N", 0.8333, 1.0, 0.3731], ["N", 0.6667, 0.1667, 0.3731], ["N", 0.8333, 0.5, 0.3731], ["N", 0.0, 0.8333, 0.3731], ["N", 1.0, 0.3333, 0.3731], ["H", 0.3333, 1.0, 0.3508], ["H", 0.1667, 0.1667, 0.3508], ["H", 0.3333, 0.5, 0.3508], ["H", 0.5, 0.8333, 0.3508], ["H", 0.6667, 0.6667, 0.3508], ["H", 0.6667, 0.1667, 0.3508], ["H", 0.8333, 0.5, 0.3508], ["H", 0.0, 0.8333, 0.3508], ["H", 1.0, 0.3333, 0.3508], ["Ga", 0.0001, 0.5019, 0.9974], ["Ga", 0.1662, 0.8353, 0.9988], ["Ga", 0.9971, 0.0021, 0.0025], ["Ga", 0.1695, 0.3346, 0.9991], ["Ga", 0.333, 0.6643, 0.9998], ["Ga", 0.3264, 0.1579, 0.0017], ["Ga", 0.4986, 0.5004, 0.0], ["Ga", 0.6645, 0.8323, 0.0015], ["Ga", 0.4958, 0.9956, 0.9987], ["Ga", 0.6616, 0.3283, 0.9989], ["Ga", 0.8303, 0.6642, 0.0028], ["Ga", 0.827, 0.1691, 0.0015], ["N", 0.1657, 0.6684, 0.0128], ["N", 0.3304, 0.9952, 0.0146], ["N", 0.1636, 0.166, 0.015], ["N", 0.3323, 0.4991, 0.0145], ["N", 0.4983, 0.8311, 0.0142], ["N", 0.495, 0.3297, 0.0132], ["N", 0.6645, 0.6649, 0.0152], ["N", 0.8306, 0.0014, 0.0145], ["N", 0.6591, 0.164, 0.0148], ["N", 0.8313, 0.4964, 0.0134], ["N", 0.9994, 0.8344, 0.0139], ["N", 0.0017, 0.3367, 0.013], ["Ga", 0.1664, 0.6669, 0.056], ["Ga", 0.3333, 0.9989, 0.0569], ["Ga", 0.1666, 0.1675, 0.0573], ["Ga", 0.3331, 0.4999, 0.0568], ["Ga", 0.4994, 0.8333, 0.0567], ["Ga", 0.4998, 0.3331, 0.0563], ["Ga", 0.6657, 0.6662, 0.0574], ["Ga", 0.8327, 0.0003, 0.0573], ["Ga", 0.6649, 0.1661, 0.0569], ["Ga", 0.8333, 0.4984, 0.0565], ["Ga", 0.001, 0.8337, 0.057], ["Ga", 0.0011, 0.3347, 0.0561], ["N", 0.0, 0.5, 0.0709], ["N", 0.1667, 0.8333, 0.0709], ["N", 0.0, 0.0, 0.0709], ["N", 0.1667, 0.3333, 0.0709], ["N", 0.3333, 0.6667, 0.0709], ["N", 0.3333, 0.1667, 0.0709], ["N", 0.5, 0.5, 0.0709], ["N", 0.6667, 0.8333, 0.0709], ["N", 0.5, 0.0, 0.0709], ["N", 0.6667, 0.3333, 0.0709], ["N", 0.8333, 0.6667, 0.0709], ["N", 0.8333, 0.1667, 0.0709], ["Ga", 0.0, 0.5, 0.1138], ["Ga", 0.1667, 0.8333, 0.1138], ["Ga", 0.0, 0.0, 0.1138], ["Ga", 0.1667, 0.3333, 0.1138], ["Ga", 0.3333, 0.6667, 0.1138], ["Ga", 0.3333, 0.1667, 0.1138], ["Ga", 0.5, 0.5, 0.1138], ["Ga", 0.6667, 0.8333, 0.1138], ["Ga", 0.5, 0.0, 0.1138], ["Ga", 0.6667, 0.3333, 0.1138], ["Ga", 0.8333, 0.6667, 0.1138], ["Ga", 0.8333, 0.1667, 0.1138], ["N", 0.1667, 0.6667, 0.1278], ["N", 0.3333, 1.0, 0.1278], ["N", 0.1667, 0.1667, 0.1278], ["N", 0.3333, 0.5, 0.1278], ["N", 0.5, 0.8333, 0.1278], ["N", 0.5, 0.3333, 0.1278], ["N", 0.6667, 0.6667, 0.1278], ["N", 0.8333, 1.0, 0.1278], ["N", 0.6667, 0.1667, 0.1278], ["N", 0.8333, 0.5, 0.1278], ["N", 0.0, 0.8333, 0.1278], ["N", 1.0, 0.3333, 0.1278], ["Ga", 0.1667, 0.6667, 0.1707], ["Ga", 0.3333, 1.0, 0.1707], ["Ga", 0.1667, 0.1667, 0.1707], ["Ga", 0.3333, 0.5, 0.1707], ["Ga", 0.5, 0.8333, 0.1707], ["Ga", 0.5, 0.3333, 0.1707], ["Ga", 0.6667, 0.6667, 0.1707], ["Ga", 0.8333, 1.0, 0.1707], ["Ga", 0.6667, 0.1667, 0.1707], ["Ga", 0.8333, 0.5, 0.1707], ["Ga", 0.0, 0.8333, 0.1707], ["Ga", 1.0, 0.3333, 0.1707], ["N", 0.0, 0.5, 0.1848], ["N", 0.1667, 0.8333, 0.1848], ["N", 0.0, 0.0, 0.1848], ["N", 0.1667, 0.3333, 0.1848], ["N", 0.3333, 0.6667, 0.1848], ["N", 0.3333, 0.1667, 0.1848], ["N", 0.5, 0.5, 0.1848], ["N", 0.6667, 0.8333, 0.1848], ["N", 0.5, 0.0, 0.1848], ["N", 0.6667, 0.3333, 0.1848], ["N", 0.8333, 0.6667, 0.1848], ["N", 0.8333, 0.1667, 0.1848], ["Ga", 0.0, 0.5, 0.2276], ["Ga", 0.1667, 0.8333, 0.2276], ["Ga", 0.0, 0.0, 0.2276], ["Ga", 0.1667, 0.3333, 0.2276], ["Ga", 0.3333, 0.6667, 0.2276], ["Ga", 0.3333, 0.1667, 0.2276], ["Ga", 0.5, 0.5, 0.2276], ["Ga", 0.6667, 0.8333, 0.2276], ["Ga", 0.5, 0.0, 0.2276], ["Ga", 0.6667, 0.3333, 0.2276], ["Ga", 0.8333, 0.6667, 0.2276], ["Ga", 0.8333, 0.1667, 0.2276], ["N", 0.1667, 0.6667, 0.2417], ["N", 0.3333, 1.0, 0.2417], ["N", 0.1667, 0.1667, 0.2417], ["N", 0.3333, 0.5, 0.2417], ["N", 0.5, 0.8333, 0.2417], ["N", 0.5, 0.3333, 0.2417], ["N", 0.6667, 0.6667, 0.2417], ["N", 0.8333, 1.0, 0.2417], ["N", 0.6667, 0.1667, 0.2417], ["N", 0.8333, 0.5, 0.2417], ["N", 0.0, 0.8333, 0.2417], ["N", 1.0, 0.3333, 0.2417], ["H", 0.3333, 1.0, 0.264], ["H", 0.1667, 0.1667, 0.264], ["H", 0.3333, 0.5, 0.264], ["H", 0.5, 0.8333, 0.264], ["H", 0.6667, 0.6667, 0.264], ["H", 0.6667, 0.1667, 0.264], ["H", 0.8333, 0.5, 0.264], ["H", 0.0, 0.8333, 0.264], ["H", 1.0, 0.3333, 0.264], ["O", 0.4451, 0.4617, 0.8966], ["O", 0.6638, 0.5918, 0.839], ["O", 0.9205, 0.0028, 0.8702], ["Ti", 0.3352, 0.18, 0.8142], ["Tb", 0.8154, 0.4956, 0.9327], ["Ti", 0.5497, 0.3882, 0.8793], ["O", 0.7721, 0.4588, 0.8003], ["O", 0.4332, 0.727, 0.7124], ["Ti", 0.6056, 0.7843, 0.7273], ["O", 0.9699, 0.5028, 0.657], ["O", 0.3126, 0.9113, 0.755], ["O", 0.7677, 0.0312, 0.9148], ["Tb", 0.4438, 0.154, 0.7401], ["Tb", 0.8234, 0.7717, 0.8714], ["O", 0.9801, 0.8464, 0.9151], ["O", 0.154, 0.3686, 0.8349], ["O", 0.6614, 0.3191, 0.6529], ["Ti", 0.1382, 0.8592, 0.7404], ["O", 0.0418, 0.1502, 0.7046], ["O", 0.513, 0.2608, 0.9062], ["O", 0.1395, 0.6394, 0.8158], ["O", 0.0075, 0.5319, 0.9569], ["O", 0.2771, 0.8195, 0.8551], ["O", 0.2293, 0.6169, 0.7622], ["Tb", 0.8517, 0.1584, 0.7517], ["O", 0.93, 0.4583, 0.8455], ["O", 0.3981, 0.7628, 0.9029], ["Tb", 0.9803, 0.1985, 0.9359], ["Tb", 0.8407, 0.8849, 0.6834], ["Tb", 0.2014, 0.2473, 0.7437], ["O", 0.508, 0.4909, 0.6564], ["O", 0.013, 0.8335, 0.7033], ["O", 0.8674, 0.2188, 0.6569], ["Ti", 0.8229, 0.8095, 0.9421], ["O", 0.8148, 0.1822, 0.9623], ["O", 0.1775, 0.3164, 0.9591], ["Tb", 0.124, 0.1766, 0.8661], ["Ti", 0.8144, 0.3548, 0.6802], ["Tb", 0.1929, 0.0724, 0.6843], ["O", 0.4134, 0.0746, 0.8139], ["O", 0.659, 0.3274, 0.9584], ["O", 0.9834, 0.996, 0.9595], ["Ti", 0.448, 0.83, 0.8664], ["Ti", 0.7698, 0.5031, 0.8385], ["Tb", 0.6313, 0.1345, 0.9308], ["O", 0.1765, 0.3337, 0.6555], ["O", 0.8368, 0.2084, 0.7976], ["O", 0.8336, 0.5135, 0.6989], ["O", 0.1587, 0.8451, 0.9569], ["O", 0.8993, 0.3047, 0.7097], ["O", 0.558, 0.7436, 0.7667], ["O", 0.5183, 0.8941, 0.8177], ["O", 0.1515, 0.8052, 0.6563], ["Ti", 0.9832, 0.6814, 0.6793], ["Ti", 0.5006, 0.1412, 0.6709], ["O", 0.3924, 0.5182, 0.799], ["O", 0.828, 0.6698, 0.9619], ["Ti", 0.3394, 0.4688, 0.8371], ["O", 0.65, 0.8365, 0.8626], ["O", 0.3456, 0.2327, 0.7773], ["O", 0.708, 0.7197, 0.9125], ["O", 0.3728, 0.2737, 0.7068], ["Ti", 0.9979, 0.9542, 0.7942], ["Ti", 0.089, 0.66, 0.853], ["O", 0.9926, 0.0725, 0.7685], ["Tb", 0.4998, 0.6635, 0.93], ["Ti", 0.7609, 0.0216, 0.8764], ["Ti", 0.9514, 0.3684, 0.8802], ["Tb", 0.3616, 0.5221, 0.6827], ["O", 0.6459, 0.1977, 0.7636], ["O", 0.1775, 0.1266, 0.9102], ["O", 0.486, 0.9863, 0.9594], ["O", 0.4031, 0.6426, 0.8493], ["O", 0.4939, 0.502, 0.9599], ["Ti", 0.7372, 0.3878, 0.7634], ["Ti", 0.3776, 0.5879, 0.7628], ["O", 0.1498, 0.4457, 0.7023], ["O", 0.0462, 0.8326, 0.7749], ["O", 0.3641, 0.16, 0.6512], ["O", 0.7404, 0.5152, 0.8861], ["Tb", 0.0196, 0.4153, 0.8021], ["O", 0.5755, 0.02, 0.8727], ["O", 0.3312, 0.6599, 0.6539], ["O", 0.1456, 0.0653, 0.8219], ["O", 0.9526, 0.7019, 0.8476], ["O", 0.8342, 0.1969, 0.8582], ["O", 0.6113, 0.4113, 0.7451], ["O", 0.0161, 0.0138, 0.6536], ["O", 0.3686, 0.02, 0.6981], ["Tb", 0.3656, 0.3102, 0.9357], ["O", 0.0697, 0.3084, 0.8934], ["O", 0.2819, 0.1188, 0.962], ["O", 0.1925, 0.0413, 0.7342], ["O", 0.8556, 0.6954, 0.6562], ["O", 0.7434, 0.9596, 0.7223], ["Tb", 0.3291, 0.8108, 0.684], ["O", 0.0747, 0.5763, 0.8907], ["Ti", 0.0279, 0.2762, 0.6817], ["Tb", 0.6474, 0.1419, 0.8255], ["Tb", 0.6067, 0.747, 0.8163], ["O", 0.9302, 0.4679, 0.756], ["O", 0.5004, 0.9941, 0.6535], ["Tb", 0.1985, 0.6934, 0.9328], ["O", 0.3319, 0.6538, 0.9597], ["O", 0.6245, 0.2403, 0.7021], ["O", 0.3732, 0.4781, 0.7352], ["O", 0.8404, 0.3253, 0.9108], ["O", 0.8363, 0.8634, 0.8122], ["O", 0.6636, 0.6799, 0.7089], ["O", 0.0768, 0.3474, 0.7581], ["Tb", 0.3125, 0.8436, 0.8015], ["Tb", 0.6053, 0.4549, 0.6972], ["O", 0.1264, 0.6863, 0.7146], ["Ti", 0.128, 0.9859, 0.9385], ["Ti", 0.0848, 0.5077, 0.7339], ["O", 0.6799, 0.848, 0.655], ["O", 0.6234, 0.322, 0.8462], ["O", 0.6774, 0.8175, 0.9613], ["O", 0.3675, 0.3102, 0.846]]}, "definitions": "The barrier for holes is the channel's valence edge less the insulator's, and that for electrons is the insulator's conduction edge less the channel's. By our own rule, the glass's valence edge passes over one filled level for every 20 anions, which in oxides usually puts it 0.2 to 0.7 eV under the highest, and with nitrogen can put it further. Its conduction edge passes over up to as many empty levels that are spread over fewer than ten atoms.", "run_times": ["r²SCAN and HSE06 on the channel's crystal in our DFT code (4 atoms): 11 s on 16 vCPUs (Intel Xeon).", "melt, quench and vibrations of the glass with PET-MAD, 6 runs (99 atoms): 1,045 to 2,031 s each on 4 vCPUs (AMD EPYC, Intel Xeon).", "r²SCAN relaxation of the glass in our DFT code, 6 runs (99 atoms): 206 to 1,854 s each on 16 vCPUs (Intel Xeon).", "levels of the glass in our DFT code, once with HSE06 and twice with dielectric-dependent PBE0, 6 runs (99 atoms): 380 to 604 s each on 16 vCPUs (Intel Xeon).", "melt and quench of the insulator on the channel with PET-MAD, 10 runs (287 atoms): 563 to 1,709 s each on 16 vCPUs (AMD EPYC, Intel Xeon).", "r²SCAN relaxation of the stack in our DFT code, 10 runs (377 atoms): 482 to 1,513 s each on 16 vCPUs (Intel Xeon)."]}